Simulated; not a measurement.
{"stack_from_the_bottom_up": "Rh(111) | about 10 Å of melt-quenched TaN | Rh(111)", "subject": "The electrical resistance and the adhesion of a thin melt-quenched film between two conductors, as at the floor of a via in a chip's wiring.", "series": ["Conductors on both sides of about 10 Å of melt-quenched TaN (what changes is the conductor)", "Films of melt-quenched TaN between two crystals of Rh(111) (what changes is the film's thickness)", "Liners between two crystals of Rh(111) (what changes is the liner, which is one sheet, a film of about 1 nm, or a few such films)"], "method": {"structure": "Plane-wave PAW r²SCAN in our DFT code, at 0 K, with a smooth cutoff centred on 510 eV and no spin–orbit coupling. The slab has 182 atoms and 75 Å², with vacuum beyond it and a dipole correction. Its crystals share one plane lattice, at which each bulk was relaxed along the normal. Each lead's outer planes keep that bulk's spacing, and the upper ones move as one block. The rest was relaxed with 12 k-points in the plane and 0.2 eV of Gaussian smearing, without spin.", "search": "The film's atoms were placed at random and heated to 5250 K between frozen leads, at a chosen density, on the learned potential PET-MAD-XS. It was cooled at once or within up to 7 ps (with every mass set to 40 u), and then briefly warmed to 700 K with the leads and its thickness free. Of 45 such quenches, PET-MAD picked the lowest that kept both leads whole and were nowhere much ordered, or else the least ordered. r²SCAN relaxed 3, which can order one further, and its lowest is given. So they're small samples of a very fast quench, chosen against order, and neither the film's lowest form nor a deposited film.", "resistance": "Landauer transmission at zero bias between two semi-infinite perfect crystals, from plane-wave PAW DFT in our DFT code, in r²SCAN, PBEsol and LAK (the meta-GGA of Lebeda, Aschebrock and Kümmel), all on one structure. The junction's potential comes from a slab of 302 atoms, with about 15 Å or more of each crystal, k-points that span 38 Å or more, a Gaussian smearing of 0.1 eV and no search for lower electronic states. Each crystal's potential comes from a bulk run of its own. The plane waves fade out smoothly around 510 eV in r²SCAN, 480 eV in PBEsol and 570 eV in LAK. The conductance per area, G, is averaged over the electrons' energies at 300 K, with the atoms at rest, and is summed over 74 inequivalent k-points in r²SCAN, on a fixed mesh of 12×12. With G₁ and G₂ the perfect crystals' ballistic conductances, the specific resistance is 1/G − (1/G₁ + 1/G₂)/2, a formula that takes the arriving electrons' directions to be randomised. 1 fΩ m² is 10⁻¹⁵ Ω m².", "adhesion": "The stack is parted at the weakest rigid cut that was found, which may run through the film, along one of its faces or just inside a lead. The rigid work of separation leaves each half's atoms as they were. The potentials ranked 85 partings, and r²SCAN their best 2. The relaxed work is the same cut's, and is lowered by any energy that the quenched film frees by rearranging, so that cut or another may relax to much less. The whole film is also parted rigidly from each lead, which strips off any of its light atoms that have bonded to that lead, and can leave one with no neighbour. Each half keeps the stack's plane lattice, and for the relaxed work was shaken and relaxed by r²SCAN, with no search for reconstructions. The energies are single points with 24 k-points and 0.15 eV of smearing, extrapolated to none, each with a search for lower electronic states, which tries other magnetic orders in r²SCAN only. PBEsol and RPBE use r²SCAN's structures, scaled evenly to their own mean volume of the two leads."}, "checks_and_errors": {"resistance": "This method missed its lab check. On sharp joins of 27 pairs of elemental metals, the main method differed from the resistances measured in cold, mostly sputtered multilayers by a factor of 1.8 on average, with 16 too high, and several off by over threefold. A magnet counted by a quarter of the sum of its two spins' resistances. Without the 4 pairs that mix most in those samples the mean factor was 1.6. Where two pairs' measurements differ by over 75%, it ordered them rightly 83% of the time. Through a layer of h-BN it was many orders of magnitude under the one measurement, whose transferred sheet may not have been in clean contact. We found no usable measurement for a conducting liner, a residue or a compound's join. As a second code, SIESTA with TBtrans repeated 88 of our smaller junctions in PBEsol, on the same structures and by the same formula. Of those, 53 had a liner or residue, and 81 were drawn at random. It gave no result on 2 more. It hadn't finished 2 more. Our DFT code's whole resistance differed from SIESTA's by a median 1.9%, and by at most 17%.", "adhesion": "Works of adhesion missed our lab check, on 12 similar pairs, nearly all with Cu. Clean cells at 0 K differed from the measurements, most of which were made hot, by 99% of their size on average (10 too high).", "our_tests_of_these_stacks": "In 12 stacks without a quenched film, longer leads with refined k-points moved the resistance by under 4%, but by 9% through graphene, and in eight denser k-points moved the work by under 1%. The other samples show how much the arrangement matters. No wider repeat or slower quench was tried.", "limits": "Each sample is one small periodic patch, whose atoms are at rest. Semilocal functionals can make an oxide or a nitride conduct too well."}, "layers_in_r²SCAN": {"lower Rh": {"crystal": "fcc", "surface_cells": 12, "principal_strains_in_the_plane_percent": [0.0, 0.0], "strain_along_the_normal_percent": 0.0}, "TaN": {"atoms": {"Ta": 31, "N": 31}, "atoms_per_nm2": 82.6, "range_of_their_heights_A": 8.3}, "upper Rh": {"crystal": "fcc", "surface_cells": 12, "principal_strains_in_the_plane_percent": [0.0, 0.0], "strain_along_the_normal_percent": 0.0, "least_angle_between_its_closest_rows_and_those_of_the_crystal_below_deg": 0, "orientation": "the lower lead's, turned by 180° about the normal"}}, "resistance": {"by_method": {"r²SCAN": {"specific_resistance_fOhm_m2": 6.05, "conductance_per_fOhm_m2": 0.1538, "perfect_crystal's_ballistic_conductance_per_fOhm_m2": 2.22, "percent_of_channels_reflected": 93.1, "change_in_the_resistance_on_every_other_k_point_percent": -0.5}, "PBEsol": {"specific_resistance_fOhm_m2": 5.19, "conductance_per_fOhm_m2": 0.1772, "perfect_crystal's_ballistic_conductance_per_fOhm_m2": 2.2, "percent_of_channels_reflected": 91.9, "change_in_the_resistance_on_every_other_k_point_percent": 0.1}, "LAK": {"specific_resistance_fOhm_m2": 6.91, "conductance_per_fOhm_m2": 0.136, "perfect_crystal's_ballistic_conductance_per_fOhm_m2": 2.25, "percent_of_channels_reflected": 93.9, "change_in_the_resistance_on_every_other_k_point_percent": -0.8}}, "range_across_methods_as_percent_of_their_mean": 28.4, "what_it_adds_to_a_via_of_10_by_10_nm_in_r²SCAN_ohm": 60.5}, "adhesion": {"the weakest cut": {"rigid_work_of_separation_J_m2": {"r²SCAN": 3.5, "PBEsol": 3.93, "RPBE": 2.78}, "relaxed_work_of_separation_J_m2": {"r²SCAN": 3.39, "PBEsol": 3.83, "RPBE": 2.67}, "where": "The cut leaves the film whole, and tears 12 Rh from the upper lead (whose planes have 12).", "work_functions_of_the_relaxed_faces_in_r²SCAN_eV": {"lower half": 4.85, "upper half": 5.12}}, "lower Rh | TaN": {"rigid_work_of_parting_the_whole_film_from_that_lead_J_m2": {"r²SCAN": 5.62, "PBEsol": 5.79, "RPBE": 4.8}}, "TaN | upper Rh": {"rigid_work_of_parting_the_whole_film_from_that_lead_J_m2": {"r²SCAN": 6.32, "PBEsol": 6.46, "RPBE": 5.48}}}, "other_samples": [{"upper_lead's_orientation": "turned by 180° about the normal from the given form's", "r²SCAN_energy_over_the_given_form_J_m2": 0.729, "r²SCAN_specific_resistance_fOhm_m2": 5.31, "r²SCAN_rigid_work_of_separation_J_m2": 3.6, "r²SCAN_relaxed_work_of_separation_J_m2": 3.46, "notes": ["The film is disordered, apart from any layering.", "The cut leaves the film whole, and tears 12 Rh from the upper lead (whose planes have 12).", "As the halves relaxed, none of the film's 62 atoms moved by over 0.5 Å, and the furthest went 0.2 Å."]}, {"r²SCAN_energy_over_the_given_form_J_m2": 0.788, "r²SCAN_specific_resistance_fOhm_m2": 4.67, "r²SCAN_rigid_work_of_separation_J_m2": 3.4, "r²SCAN_relaxed_work_of_separation_J_m2": 2.28, "notes": ["The film is disordered, apart from any layering.", "The cut leaves 25 N + 23 Ta of the film below it and 8 Ta + 6 N above.", "As the halves relaxed, 4 of the film's 62 atoms moved by over 0.5 Å, and the furthest went 1.1 Å."]}], "with_copper_for_comparison": {"Cu(111) | about 10 Å of melt-quenched TaN | Cu(111)": {"specific_resistance_fOhm_m2": {"r²SCAN": 3.24, "PBEsol": 3.06, "LAK": 3.36}, "rigid_work_of_separation_J_m2": {"r²SCAN": 2.69, "PBEsol": 2.88, "RPBE": 2.06}, "notes": ["The cut parts the whole film cleanly from the upper lead."]}}, "bonds_and_charges_in_r²SCAN": {"TaN": {"its_atoms": {"N": {"atoms": 31, "mean_bader_charge_e": -1.66, "mean_hirshfeld_moment_muB": 0.0}, "Ta": {"atoms": 31, "mean_bader_charge_e": 1.93, "mean_hirshfeld_moment_muB": 0.0}}, "their_neighbours": {"N-N": {"shortest_A": 2.51}, "N-Rh": {"shortest_A": 2.12, "within_2.56_A": {"for_each_atom": 0.1, "mean_A": 2.16}}, "N-Ta": {"shortest_A": 1.97, "within_2.59_A": {"for_each_atom": 4.4, "mean_A": 2.14}}, "Ta-N": {"shortest_A": 1.97, "within_2.59_A": {"for_each_atom": 4.4, "mean_A": 2.14}}, "Ta-Rh": {"shortest_A": 2.42, "within_3.44_A": {"for_each_atom": 1.7, "mean_A": 2.77}}, "Ta-Ta": {"shortest_A": 2.8, "within_3.48_A": {"for_each_atom": 6.7, "mean_A": 3.14}}}, "the_leads'_atoms_that_it_touches_beyond_that_range": {"Rh": {"atoms": 24, "mean_bader_charge_e": -0.35, "mean_hirshfeld_moment_muB": -0.01}}}, "the leads' deeper relaxed planes": {"lower Rh": {"Rh": {"atoms": 24, "mean_bader_charge_e": 0.0, "mean_hirshfeld_moment_muB": -0.07}}, "upper Rh": {"Rh": {"atoms": 24, "mean_bader_charge_e": 0.0, "mean_hirshfeld_moment_muB": -0.07}}}, "net_bader_charge_e_per_nm2": {"lower Rh": -5.2, "TaN": 11.4, "upper Rh": -6.2}}, "notes": ["The film is partly ordered: in its most ordered slice of 16 heavy atoms, the strongest Bragg peak off the normal has 0.90 of a lattice's amplitude, against 0.70 for random places.", "Of its 31 N atoms, the lower lead bonds to 2 and the upper to none.", "As the halves relaxed, none of the film's 62 atoms moved by over 0.5 Å, and the furthest went 0.1 Å.", "r²SCAN found moments of up to 0.4 μB in the stack, 0.4 μB in the lower half, 0.6 μB in the upper half, 0.4 μB in the rigid lower half and 0.6 μB in the rigid upper half, counting the slab's far faces. The other methods' single points lost them, so those moments may be an artefact of r²SCAN."], "structure": {"about": "The relaxed slab. Its first 24 atoms and its next 24 are perfect crystal, which the lower and the upper lead continue.", "cell_A": [[9.31, 0.0, 0.0], [-4.655, 8.0626, 0.0], [0.0, 0.0, 43.0]], "atoms_A": [["Rh", -3.103, 5.375, 8.694], ["Rh", 1.552, 0.0, 8.694], ["Rh", 1.552, 2.688, 8.694], ["Rh", 1.552, 5.375, 8.694], ["Rh", 6.207, 0.0, 8.694], ["Rh", 6.207, 2.688, 8.694], ["Rh", -0.776, 4.031, 8.694], ["Rh", -0.776, 6.719, 8.694], ["Rh", 3.879, 1.344, 8.694], ["Rh", 3.879, 4.031, 8.694], ["Rh", 3.879, 6.719, 8.694], ["Rh", -0.776, 1.344, 8.694], ["Rh", -3.879, 6.719, 6.5], ["Rh", 0.776, 1.344, 6.5], ["Rh", 0.776, 4.031, 6.5], ["Rh", 0.776, 6.719, 6.5], ["Rh", 5.431, 1.344, 6.5], ["Rh", 5.431, 4.031, 6.5], ["Rh", -1.552, 5.375, 6.5], ["Rh", 3.103, 0.0, 6.5], ["Rh", 3.103, 2.688, 6.5], ["Rh", 3.103, 5.375, 6.5], ["Rh", 7.758, 0.0, 6.5], ["Rh", -1.552, 2.688, 6.5], ["Rh", 1.167, 0.241, 34.186], ["Rh", 5.822, 5.616, 34.186], ["Rh", 5.822, 2.928, 34.186], ["Rh", 5.822, 0.241, 34.186], ["Rh", 1.167, 5.616, 34.186], ["Rh", 1.167, 2.928, 34.186], ["Rh", 8.149, 1.584, 34.186], ["Rh", 3.495, 6.96, 34.186], ["Rh", 3.495, 4.272, 34.186], ["Rh", 3.494, 1.584, 34.186], ["Rh", -1.16, 6.96, 34.186], ["Rh", -1.16, 4.272, 34.186], ["Rh", 0.391, 1.584, 36.38], ["Rh", 5.046, 6.96, 36.38], ["Rh", 5.046, 4.272, 36.38], ["Rh", 5.046, 1.584, 36.38], ["Rh", 0.391, 6.96, 36.38], ["Rh", 0.391, 4.272, 36.38], ["Rh", 7.374, 2.928, 36.38], ["Rh", 7.374, 0.241, 36.38], ["Rh", 2.719, 5.616, 36.38], ["Rh", 2.719, 2.928, 36.38], ["Rh", 2.719, 0.241, 36.38], ["Rh", -1.936, 5.616, 36.38], ["Rh", 8.438, 1.302, 15.362], ["Rh", -0.731, 3.964, 15.375], ["Rh", -0.759, 6.714, 15.372], ["Rh", 3.919, 1.353, 15.175], ["Rh", 3.896, 4.078, 15.31], ["Rh", 3.909, 6.73, 15.135], ["Rh", -3.151, 8.025, 15.318], ["Rh", 1.619, 2.625, 15.217], ["Rh", 1.597, 5.475, 15.429], ["Rh", 6.213, 0.027, 15.301], ["Rh", 6.183, 2.665, 15.484], ["Rh", -3.107, 5.382, 15.355], ["Rh", -1.547, 2.695, 13.098], ["Rh", -1.545, 5.36, 13.114], ["Rh", -1.563, 8.04, 13.038], ["Rh", 3.11, 2.693, 13.006], ["Rh", 3.086, 5.383, 13.031], ["Rh", 7.744, 0.008, 13.009], ["Rh", 0.76, 1.333, 13.04], ["Rh", 0.789, 4.028, 13.097], ["Rh", 0.762, 6.712, 13.078], ["Rh", 5.434, 1.338, 13.053], ["Rh", 5.439, 4.032, 13.095], ["Rh", -3.863, 6.706, 13.015], ["Rh", -2.327, 4.03, 10.875], ["Rh", -2.324, 6.712, 10.858], ["Rh", 2.33, 1.343, 10.851], ["Rh", 2.329, 4.034, 10.858], ["Rh", 2.318, 6.722, 10.847], ["Rh", 6.979, 1.358, 10.857], ["Rh", 0.001, 2.694, 10.865], ["Rh", -0.002, 5.373, 10.88], ["Rh", 4.655, 0.004, 10.858], ["Rh", 4.665, 2.695, 10.859], ["Rh", 4.658, 5.372, 10.846], ["Rh", -0.008, 0.005, 10.844], ["Rh", -1.145, 4.262, 27.407], ["Rh", 8.136, 1.612, 27.53], ["Rh", 3.48, 6.958, 27.598], ["Rh", 3.517, 4.221, 27.513], ["Rh", 3.541, 1.579, 27.479], ["Rh", -1.104, 6.957, 27.52], ["Rh", 5.841, 5.57, 27.6], ["Rh", 5.824, 2.939, 27.536], ["Rh", 5.825, 0.246, 27.643], ["Rh", 1.141, 5.597, 27.701], ["Rh", 1.179, 2.923, 27.703], ["Rh", 1.188, 0.274, 27.479], ["Rh", -1.941, 5.607, 29.806], ["Rh", 7.374, 2.922, 29.824], ["Rh", 7.392, 0.245, 29.835], ["Rh", 2.729, 5.618, 29.847], ["Rh", 2.721, 2.928, 29.838], ["Rh", 2.706, 0.239, 29.783], ["Rh", 5.052, 6.951, 29.815], ["Rh", 5.04, 4.261, 29.835], ["Rh", 5.05, 1.59, 29.815], ["Rh", 0.393, 6.967, 29.841], ["Rh", 0.373, 4.276, 29.858], ["Rh", 0.383, 1.584, 29.828], ["Rh", -2.708, 6.962, 32.016], ["Rh", 6.602, 4.27, 32.022], ["Rh", 6.593, 1.582, 32.022], ["Rh", 1.941, 6.965, 32.026], ["Rh", 1.946, 4.274, 32.034], ["Rh", 1.945, 1.581, 32.022], ["Rh", 8.933, 0.242, 32.015], ["Rh", 4.277, 5.612, 32.02], ["Rh", 4.27, 2.92, 32.023], ["Rh", 4.262, 0.243, 32.017], ["Rh", -0.391, 5.625, 32.029], ["Rh", -0.386, 2.934, 32.029], ["N", 5.662, 4.363, 24.152], ["Ta", -0.421, 5.808, 20.39], ["N", -1.683, 6.853, 24.447], ["N", -0.563, 1.903, 24.411], ["N", 4.033, 6.865, 24.57], ["Ta", 2.263, 4.473, 20.429], ["Ta", -3.466, 6.825, 25.527], ["N", 1.101, 5.391, 19.061], ["Ta", 1.356, 2.018, 25.389], ["N", 5.517, 2.621, 21.229], ["Ta", 7.272, 3.192, 25.195], ["Ta", 6.066, 1.292, 22.638], ["Ta", 5.0, 4.15, 19.946], ["Ta", 6.903, 1.3, 17.75], ["N", -1.107, 6.394, 18.432], ["Ta", 4.113, 5.441, 22.951], ["N", 5.665, 5.695, 18.617], ["N", 2.384, 2.151, 17.222], ["N", 2.771, 7.381, 18.33], ["Ta", 0.802, 6.856, 17.631], ["N", 3.986, 5.815, 20.72], ["Ta", -3.335, 6.85, 20.295], ["Ta", 7.511, 2.908, 20.433], ["N", -3.521, 6.809, 22.457], ["Ta", 4.394, 0.249, 25.336], ["N", 3.479, 4.328, 18.471], ["N", 3.155, 1.712, 24.422], ["Ta", 1.108, 1.799, 20.371], ["N", 2.992, 2.51, 20.345], ["N", 1.187, 7.693, 21.16], ["N", -0.756, 1.549, 19.212], ["N", 4.831, 0.766, 18.221], ["N", 1.161, 4.04, 24.753], ["Ta", 2.613, 5.417, 25.481], ["Ta", 7.405, 0.302, 25.392], ["N", 1.266, 1.635, 22.425], ["N", -0.263, 5.497, 22.667], ["Ta", -2.222, 5.249, 23.015], ["Ta", -0.291, 5.449, 25.343], ["Ta", 2.717, 0.266, 22.92], ["Ta", 9.077, 0.27, 22.99], ["Ta", 4.474, 1.085, 20.277], ["N", 5.897, 1.617, 24.618], ["N", 1.497, 0.312, 18.916], ["Ta", 1.435, 6.484, 22.799], ["Ta", -1.992, 4.761, 17.592], ["Ta", 1.658, 4.047, 17.479], ["Ta", 4.415, 2.716, 17.453], ["N", -1.484, 7.663, 21.009], ["N", 6.328, 3.148, 18.585], ["N", 0.191, 3.652, 20.852], ["N", 2.295, 4.62, 22.415], ["Ta", 0.466, 1.5, 17.488], ["Ta", 2.938, 0.067, 17.412], ["N", 7.897, 1.377, 21.724], ["Ta", 4.054, 6.059, 17.5], ["N", -2.348, 4.934, 20.856], ["Ta", 4.399, 3.154, 25.253], ["N", -0.346, 3.523, 17.413], ["N", 1.244, 6.877, 24.816], ["Ta", 0.28, 3.433, 23.007], ["Ta", 3.113, 7.827, 20.351]]}, "run_times": ["r²SCAN relaxation of a bulk crystal, in our DFT code (1 atoms): 6 s on 8 vCPUs (AMD EPYC).", "r²SCAN relaxation of the bulk crystals on their common plane lattice, in our DFT code (1 atoms): 7 s on 8 vCPUs (AMD EPYC).", "melting and quenching of the film with the learned potentials PET-MAD-XS and PET-MAD (182 atoms): 1,307 s on 16 vCPUs (Intel Xeon).", "r²SCAN relaxation of the stack, in our DFT code, 3 runs (182 atoms): 104 to 185 s each on one H200.", "r²SCAN single point, in our DFT code, 28 runs (48 to 182 atoms): 49 to 372 s each on one H200.", "search for the weakest rigid cut with the learned potentials PET-MAD-XS and PET-MAD, 3 runs (182 atoms): 119 to 212 s each on 16 vCPUs (AMD EPYC, Intel Xeon).", "r²SCAN relaxation of one of the parted halves, in our DFT code, 8 runs (48 to 134 atoms): 12 to 36 s each on one H200.", "PBEsol relaxation of a bulk crystal, in our DFT code (1 atoms): 5 s on 8 vCPUs (AMD EPYC).", "PBEsol single point, in our DFT code, 9 runs (48 to 182 atoms): 14 to 65 s each on one H200.", "RPBE relaxation of a bulk crystal, in our DFT code (1 atoms): 5 s on 8 vCPUs (AMD EPYC).", "RPBE single point, in our DFT code, 9 runs (48 to 182 atoms): 17 to 83 s each on one H200.", "r²SCAN transmission in our DFT code, 3 runs (302 atoms): 192 to 200 s each on one H200.", "PBEsol transmission in our DFT code (302 atoms): 172 s on one H200.", "LAK transmission in our DFT code (302 atoms): 211 s on one H200.", "r²SCAN single point, in our DFT code (48 atoms): 70 s on one H100."]}